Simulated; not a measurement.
{"formula": "Zr4In2CP", "space_group": "P-3m1", "property": "orbital make-up of the electronic states", "method": {"name": "r²SCAN, with Löwdin's projections of the states", "program": "our DFT code", "known_error": "In our tests on 61 crystals, our DFT code and VASP agreed within 0.05 eV on a centre and 1 point on a share nine times in ten, but another choice of orbitals often changes a share by 10 to 60% of itself, and typically moves a centre by 0.1 eV, or by 0.3 for an early metal's d and 0.7 for a metal's p."}, "notes": ["Our DFT code projects the states on free atoms' orbitals, made orthogonal by Löwdin's method, and our own script averages over energy, so counts and shares are approximate.", "A shell's centre is the mean energy of the middle 80% of its filled states, over all its element's atoms, and its marks are the means around their 10% and 90% points. Its count includes its share of the bonds, so a formally empty shell has one too.", "Energies are from the Fermi level, and states are counted down to −17 eV. A shell may have gaps between its marks, so its centre is a mean and needn't be a level. Weight in a distant band can pull a mark far out, and the centre too.", "Densities of states are of both spins, and are converged to about 5%, except beside narrow peaks and in dips. Those at the Fermi level are averaged over about 0.1 eV, so beside a steep edge they take in its tail.", "The rest of the states lies in shells that aren't named, such as most elements' outer s, or in no orbital, as between the atoms. Most metals' empty p shells aren't projected on, so their neighbours' counts and shares take in part of that weight.", "These states are calculated without spin–orbit coupling, which would split In 5p."], "values": {"filled_shells": {"Zr 4d": {"electrons_per_atom": 3.0, "centre_eV": -2.35, "lower_mark_eV": null, "upper_mark_eV": -0.4}, "In 5s": {"electrons_per_atom": 1.2, "centre_eV": -5.15, "lower_mark_eV": -7.3, "upper_mark_eV": -2.5}, "In 5p": {"electrons_per_atom": 2.2, "centre_eV": -2.06, "lower_mark_eV": null, "upper_mark_eV": -0.6}, "C 2p": {"electrons_per_atom": 3.3, "centre_eV": -3.06, "lower_mark_eV": -4.1, "upper_mark_eV": -2.1}, "P 3p": {"electrons_per_atom": 3.6, "centre_eV": -4.14, "lower_mark_eV": -5.5, "upper_mark_eV": -2.6}}, "states_at_the_fermi_level_per_eV_per_atom": 0.43, "mean_states_per_eV_per_atom_in_ranges_from_the_fermi_level": {"−1.5 to 0 eV": 0.67, "−0.3 to 0 eV": 0.44, "0 to 0.3 eV": 0.28, "0 to 1.5 eV": 0.46}, "shares_at_the_fermi_level_percent": {"Zr 4d": 79, "In 5p": 12, "In 5s": 1, "C 2p": 1, "P 3p": 1, "the rest": 5}, "states_at_the_fermi_level_per_eV_per_atom_of_its_element": {"Zr 4d": 0.69, "In 5s": 0.025, "In 5p": 0.21, "C 2p": 0.044, "P 3p": 0.037}}, "structure": {"cell": {"a": 3.465, "c": 15.285}, "sites": [["Zr", "2d", "1/3", "2/3", 0.0797], ["Zr", "2d", "1/3", "2/3", 0.4005], ["In", "2d", "1/3", "2/3", 0.7594], ["C", "1a", 0, 0, 0], ["P", "1b", 0, 0, 0.5]], "relaxed_in": "r²SCAN", "starting_structure": "a calculated one from the Open Quantum Materials Database"}, "ground_state": {"method": "r²SCAN", "program": "our DFT code", "energy_above_hull_meV_per_atom": 42, "magnetic_order": "none"}, "notes_on_the_results": {"notes": ["Part of Zr 4d lies far down, among the s bands, which pull its lower mark down to −6.7 eV, so that isn't given as a value.", "Part of In 5p lies far down, among the s bands, which pull its lower mark down to −5.9 eV, so that isn't given as a value.", "Within 1.5 eV of the Fermi level the density of states, per eV and atom and averaged over about 0.1 eV, is highest (0.90) at −1.40 eV. It stays above half of that from −1.98 to −0.38 eV, which reaches beyond those 1.5 eV. Within 1.5 eV of the Fermi level it is lowest (0.25) at +0.20 eV."]}, "run_times": {"this_property": ["Our DFT code, r²SCAN single point with density of states (8 atoms, 432 k-points, 2,420-point k-mesh for the density of states): 17 s on 16 vCPUs (AMD EPYC)."]}}